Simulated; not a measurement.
{"property": "how strain changes a hop's barrier", "host": "bixbyite Y2O3", "formula": "Y2O3", "defect": "Sc on a site of Y paired with a vacancy of Y", "symbol": "Sc_Y–v_Y", "method": "Plane-wave PAW DFT, in a supercell of 160 sites with one k-point away from Γ, Gaussian smearing of 0.01 eV and no symmetry, at 0 K and without vibrations, dispersion or spin–orbit coupling. The starts are the lowest form and the highest saddle of the lowest path for long-range travel that a search with elastic bands had found in r²SCAN, without strain and with an older build. That path keeps the vacancy within 5.2 Å of the guest. r²SCAN relaxed the atoms to 0.005 eV/Å without strain, and to 0.01 at each strain of the series. The saddle, to twice those forces, came from a minimum-mode search that tested its curvature and order once but not its ends, and was mostly followed by relaxations across that mode and our own Newton steps along it. HSE06 and PBEsol each moved the atoms again, without strain. Each method has its own lattice and elastic constants, and its cutoff's middle is 570 eV in r²SCAN, 510 eV in HSE06 and 510 eV in PBEsol. Each relaxed cell was searched for lower electronic states. A strained one starts from the unstrained structure and magnetic order, so another form may come lower under strain. Dipoles come from the stress less the perfect supercell's, averaged over the defect's own symmetry. Charged formation energies have Kumagai and Oba's correction, with r²SCAN's static permittivity and its slope in the strain. Their dipoles take the band edge's own slope, in place of the program's estimated offset. A barrier is a plain difference of energies.", "known_error": "This kind missed its check against measurements. The main methods missed five measured migration volumes, all small, by 93% of their mean size on average. Only one was in a host with a gap, germanium, where r²SCAN has the right sign but over twice the size. No saddle's anisotropy was checked. A migration volume can depend on the supercell's size, mostly in oxides and Ge. In r²SCAN a larger supercell changed 13 of 77 migration volumes by over 10% and 0.5 Å³, with a median of 19% among those. Ten of them were among the 32 in oxides, and two among the five in Ge.", "definitions": "Strain and stress are positive in tension. The conventional cell's a lies along x and its b in the plane of x and y, and tensors are listed as xx, yy, zz, yz, xz and xy. The elastic dipole is minus the formation energy's slope in the strain, with the atoms' chemical potentials fixed. The relaxation volume is that energy's slope in the pressure, where 1 Å³ is 6.24 meV/GPa. It's the crystal's change of volume at a fixed number of sites. An atom's listed neighbours are only its nearest, and may leave out bonds that are over about a tenth longer. So these volumes and the series leave out the new site that a vacancy's atom may take elsewhere, which its formation volume and enthalpy would include. A charged defect's values depend on where its electrons go, and have the Fermi level tied to the valence band's top unless they name the conduction band. Where a strain splits either edge, dipoles and slopes take its mean. The barrier is the saddle's energy over the lowest form's, which needn't lie beside it, and leaves out the defect's formation. The migration dipole is the saddle's less the mean over the lowest form's orientations, and a positive migration volume means that pressure raises the barrier. Under biaxial strain the crystal is a film on the named plane with a free face, and under uniaxial stress a bar along the named direction with free sides, both by linear elasticity. Slopes are for the printed orientation under each equivalent plane or direction. The series takes at each sign the one that lowers the energy most, as if the defect could turn, and does so for the form and the saddle separately, so it gives the easiest copy of this hop, which needn't be enough for long-range travel. The barrier's slopes hold only while a strain splits the lowest form's orientations by less than kT.", "notes": ["Another form lay within 0.15 eV of the lowest, and could fall below it under strain.", "This charge needn't be the stable one at a given Fermi level.", "The series changes the barrier by more than the margin at which the search met another saddle on this path. No such rival was strained, so at the larger strains this needn't be the barrier to travel.", "In r²SCAN the correction for the charge's images gives +3 Å³ of the relaxation volume of the lowest form, which is less sure for that."], "host_crystal": {"space_group": "Ia-3", "a_b_c_Å": {"r²SCAN": [10.609, 10.609, 10.609], "HSE06": [10.587, 10.587, 10.587], "PBEsol": [10.544, 10.544, 10.544]}, "volume_per_atom_Å3": {"r²SCAN": 14.93, "HSE06": 14.83, "PBEsol": 14.65}, "bulk_modulus_GPa": {"r²SCAN": 149, "HSE06": 149, "PBEsol": 149}, "elastic_constants_in_r²SCAN_GPa": {"C11": 223, "C12": 112, "C44": 75}, "band_gap_eV": {"r²SCAN": 4.67, "HSE06": 5.69, "PBEsol": 4.12}, "gap_under_pressure_meV_per_GPa": {"r²SCAN": 27.2, "HSE06": 28.9, "PBEsol": 25.6}}, "lowest_form": {"charge": -3, "net_spin_μB": 0, "structure_in_r²SCAN": {"point_group_within_0.1_Å": "1", "in_words": "One Sc has 1 O at 1.98 Å and 5 O at 2.17 to 2.34 Å, and lies on a site of Y, which in the perfect crystal has 6 neighbours at a mean 2.28 Å. A site of Y, which in the perfect crystal has 6 neighbours at a mean 2.28 Å, is empty, with 6 O at 2.59 to 2.74 Å from its middle. The host's other largest moves are O by 0.46 Å, O by 0.37 Å, O by 0.35 Å and O by 0.35 Å.", "nearest_atoms_Å": ["Sc 1.33 0.02 1.51", "O 0.50 1.18 0.13", "O 2.44 -1.03 -0.04", "O 2.89 1.32 2.28", "O -0.19 -1.36 2.25", "O 0.10 1.39 2.84", "O 2.60 -1.49 2.77", "O -0.08 1.50 -3.19", "O -2.84 1.69 -0.24", "O 0.20 -1.74 -2.77", "O -2.60 -1.55 0.20", "O -3.06 -1.29 -3.05"]}, "Bader_charges_and_volumes_in_r²SCAN": "Sc +2.09 e and 9.2 Å³; the perfect host's O -1.47 e and 16.2 Å³; the perfect host's Y +2.21 e and 12.9 Å³", "elastic_dipole_eV": {"r²SCAN": [5.3, 4.6, 5.9, -3.4, 4.6, -2.3], "HSE06": [6.0, 5.3, 6.6, -3.3, 4.5, -2.2], "PBEsol": [5.1, 4.5, 5.8, -3.3, 4.3, -2.2]}, "relaxation_volume_Å3": {"r²SCAN": 5.6, "HSE06": 6.5, "PBEsol": 5.5}, "relaxation_volume_with_the_Fermi_level_at_the_conduction_band_Å3": {"r²SCAN": -7.4, "HSE06": -7.5, "PBEsol": -6.7}}, "saddle": {"charge": -3, "net_spin_μB": 0, "structure_in_r²SCAN": {"point_group_within_0.1_Å": "1", "in_words": "One Sc lies between the sites, with 3 O at 1.87 to 2.02 Å. A site of Y, which in the perfect crystal has 6 neighbours at a mean 2.28 Å, is empty, with 6 O at 2.31 to 2.55 Å from its middle. A site of Y, which in the perfect crystal has 6 neighbours at a mean 2.28 Å, is empty, with 6 O at 2.42 to 2.65 Å from its middle. The host's other largest moves are O by 0.39 Å.", "nearest_atoms_Å": ["Sc 0.09 -0.05 0.52", "O -0.40 -1.55 -0.48", "O -0.02 1.79 -0.06", "O 0.28 -1.09 2.25", "O 2.53 -1.12 -3.14", "O -0.01 1.18 -3.12", "O 2.50 -1.49 0.05", "O -2.52 1.50 2.54", "O -2.97 1.21 -0.62", "O -2.85 -1.65 2.12", "O 3.12 1.62 -0.39"]}, "Bader_charges_and_volumes_in_r²SCAN": "Sc +2.02 e and 11.3 Å³", "elastic_dipole_eV": {"r²SCAN": [9.9, 20.3, 14.0, 0.6, 3.6, 5.1], "HSE06": [11.2, 21.6, 15.0, 0.7, 3.6, 4.9], "PBEsol": [9.6, 19.8, 13.8, 0.6, 3.4, 4.8]}, "relaxation_volume_Å3": {"r²SCAN": 15.9, "HSE06": 17.1, "PBEsol": 15.6}, "relaxation_volume_with_the_Fermi_level_at_the_conduction_band_Å3": {"r²SCAN": 2.8, "HSE06": 3.2, "PBEsol": 3.3}}, "hop": {"largest_moves_between_its_ends": "Sc by (-2.6, 0.0, 2.3) Å and O by (-0.7, 0.0, 0.7) Å", "barrier_eV": {"r²SCAN": 2.72, "HSE06": 2.67, "PBEsol": 2.59}, "migration_dipole_eV": {"r²SCAN": [4.6, 15.1, 8.8, 0.6, 3.6, 5.1], "HSE06": [5.3, 15.6, 9.0, 0.7, 3.6, 4.9], "PBEsol": [4.5, 14.7, 8.7, 0.6, 3.4, 4.8]}, "migration_volume_Å3": {"r²SCAN": 10.3, "HSE06": 10.7, "PBEsol": 10.0}, "slopes_of_the_barrier": {"meV_per_%_of_biaxial_strain": {"(0 0 1)": {"r²SCAN": -109, "HSE06": -121, "PBEsol": -104}, "(0 1 0)": {"r²SCAN": 17, "HSE06": 10, "PBEsol": 19}, "(1 0 0)": {"r²SCAN": -193, "HSE06": -195, "PBEsol": -188}}, "meV_per_%_of_strain_under_uniaxial_stress": {"[1 1 0]": {"r²SCAN": -104, "HSE06": -107, "PBEsol": -99}, "[1 -1 0]": {"r²SCAN": 17, "HSE06": 10, "PBEsol": 16}, "[1 0 -1]": {"r²SCAN": 50, "HSE06": 47, "PBEsol": 48}, "[1 0 1]": {"r²SCAN": -36, "HSE06": -38, "PBEsol": -33}, "[0 1 -1]": {"r²SCAN": -70, "HSE06": -70, "PBEsol": -69}, "[0 1 1]": {"r²SCAN": -85, "HSE06": -86, "PBEsol": -82}}}, "classical_rates_with_an_assumed_prefactor_of_1e13_per_s": {"at_400_°C": {"log10_of_hops_per_s": {"r²SCAN": -7.4, "HSE06": -7.0, "PBEsol": -6.4}, "factor_at_1_GPa_of_pressure": {"r²SCAN": 0.33, "HSE06": 0.32, "PBEsol": 0.34}, "range_of_the_methods_in_decades": 1.0}}}, "agreement_of_the_methods": "Each of the defect's volumes and slopes has 3 methods. Of the 14 that aren't close to zero, they agree on every sign, and their range is a median 9% of the largest size.", "series_in_r²SCAN": {"hydrostatic_pressure": {"volume_change_%": [-1.5, 0.0, 1.5], "pressure_GPa": [2.31, 0.0, -2.16], "lowest_form": {"mean_distance_from_Sc_to_its_4_nearest_O_Å": [2.117, 2.129, 2.142], "mean_distance_from_an_empty_site_of_Y_to_its_neighbours_Å": [2.607, 2.637, 2.666]}, "saddle": {"mean_distance_from_Sc_to_its_3_nearest_O_Å": [1.94, 1.943, 1.947], "mean_distance_from_an_empty_site_of_Y_to_its_neighbours_Å": [2.447, 2.471, 2.495]}, "barrier_eV": [2.857, 2.718, 2.571]}, "biaxial_strain_on_(0 0 1)_unless_another_is_named": {"strain_%": [-2.0, -1.0, 0.0, 1.0, 2.0], "stress_GPa": [-4.7, -2.29, 0.0, 2.16, 4.2], "volume_change_per_unit_strain": 0.99, "lowest_form": {"plane": ["(0 0 1)", "(0 0 1)", null, "(0 1 0)", "(0 1 0)"], "mean_distance_from_Sc_to_its_4_nearest_O_Å": [2.116, 2.123, 2.129, 2.137, 2.145], "mean_distance_from_an_empty_site_of_Y_to_its_neighbours_Å": [2.6, 2.618, 2.637, 2.658, 2.68]}, "saddle": {"plane": ["(0 1 0)", "(0 1 0)", null, "(1 0 0)", "(1 0 0)"], "mean_distance_from_Sc_to_its_3_nearest_O_Å": [1.943, 1.943, 1.943, 1.952, 1.962], "mean_distance_from_an_empty_site_of_Y_to_its_neighbours_Å": [2.439, 2.455, 2.471, 2.484, 2.498]}, "barrier_eV": [2.703, 2.712, 2.718, 2.538, 2.358]}, "uniaxial_stress_along_[1 1 0]_unless_another_is_named": {"strain_%": [-1.0, 0.0, 1.0], "stress_GPa": [-1.81, 0.0, 1.76], "volume_change_per_unit_strain": 0.4, "lowest_form": {"direction": ["[1 0 -1]", null, "[1 0 1]"], "mean_distance_from_Sc_to_its_4_nearest_O_Å": [2.125, 2.129, 2.13], "mean_distance_from_an_empty_site_of_Y_to_its_neighbours_Å": [2.631, 2.637, 2.648]}, "saddle": {"direction": ["[1 0 -1]", null, "[1 1 0]"], "mean_distance_from_Sc_to_its_3_nearest_O_Å": [1.944, 1.943, 1.944], "mean_distance_from_an_empty_site_of_Y_to_its_neighbours_Å": [2.465, 2.471, 2.476]}, "barrier_eV": [2.717, 2.718, 2.673]}}, "run_times": ["r²SCAN relaxation and search for lower states of the perfect supercell, in the DFT code (160 atoms): 117 s on 16 vCPUs (AMD EPYC).", "r²SCAN relaxation and search for lower states, in the DFT code (159 atoms): 278 s on 16 vCPUs (AMD EPYC 9755).", "r²SCAN relaxations and searches for lower states under strain of the perfect supercell, in the DFT code, 7 runs (160 atoms): 205 to 550 s each on 16 vCPUs (AMD EPYC).", "r²SCAN relaxations and searches for lower states under strain, in the DFT code (159 atoms): 2,783 s on 16 vCPUs (Intel Xeon Platinum 8375C).", "r²SCAN saddle search and search for lower states, in the DFT code (159 atoms): 891 s on 16 vCPUs (AMD EPYC 9755).", "r²SCAN saddle searches and searches for lower states under strain, in the DFT code (159 atoms): 2,736 s on 16 vCPUs (Intel Xeon Platinum 8488C).", "HSE06 relaxation and search for lower states of the perfect supercell, in the DFT code (160 atoms): 39 s on one H200.", "HSE06 relaxation and search for lower states, in the DFT code (159 atoms): 46 s on one H100.", "HSE06 saddle search and search for lower states, in the DFT code (159 atoms): 39 s on one H100.", "PBEsol relaxation and search for lower states of the perfect supercell, in the DFT code (160 atoms): 136 s on 8 vCPUs (AMD EPYC).", "PBEsol relaxation and search for lower states, in the DFT code (159 atoms): 175 s on 8 vCPUs (AMD EPYC 9755).", "PBEsol saddle search and search for lower states, in the DFT code (159 atoms): 231 s on 8 vCPUs (AMD EPYC 9755)."]}